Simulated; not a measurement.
{"material": "ZrO2 with Sc on 6.25% of the cation sites and compensating vacancies on 1.56% of the O sites, as a (001) film at +1% biaxial strain", "series": ["Fluorite oxides with 2 Sc on cation sites and 1 anion vacancy, in a cell of 32 formula units, as a (001) film at +1% strain: the host changes", "ZrO2 with 2 X on cation sites and 1 anion vacancy, in a cell of 32 formula units, as a (001) film at +1% strain: the element X changes", "ZrO2 with 2 Sc on cation sites and 1 anion vacancy, in a cell of 32 formula units, as a (001) film: the strain changes"], "method": "Plane-wave PAW DFT in our DFT code, with static nuclei, in a neutral periodic cell of 32 formula units, Zr30Sc2O63. Structures were searched with the learned potential PET-MAD, which also proposed the steps, and relaxed on r²SCAN+rVV10's forces at the k-point (¼, ¼, ¼). Values in r²SCAN, PBEsol and LDA are each relaxed again in that functional, on its own lattice, and HSE06's are single points on the r²SCAN+rVV10 structures. Energies, gaps and charges are taken on four k-points that include Γ, after a search for lower electronic states, which also tries spin in the main method, and in the others if the gap is narrow. A gap is between the last filled and the first empty level there, a defect's included. The smooth cutoff is centred at 570 eV, or 510 eV in HSE06. The film is a bulk cell with no surfaces, whose plane is held at this strain from the same composition's stress-free polar phase (positive is tensile). It can stretch and shear out of that plane. The polar phase's long axis is a, its polar and spacer layers alternate along b, and its polar axis is c. Space groups are those of the pure oxides. The starting state was tested for a plateau by relaxing its atoms further, towards 0.001 eV/Å, and then its cell if they moved, and any fall of over 0.5 meV per formula unit was kept. The reversed states and any minimum on a route weren't tested so. The cations are in one fixed quasi-random arrangement. VASP 6.6.1 repeated the r²SCAN+rVV10 points at (¼, ¼, ¼) and 600 eV. Coordinations are Hoppe's effective ones, with their weighted bond lengths. The dopants' and vacancies' sites aren't searched again in the reversed state, so it can differ in energy. Uniform reversal is a climbing elastic band on which the rows of anions along c are held in step, as is the ions' net shift along a and b. The atoms are otherwise free. A barrier is its top over the starting state. That top wasn't tested for a second unstable direction, so a lower way may lie beside it. The polarisation is half the charge that a reversal moves along c, by Berry phases. Those phases, and the images' and the reversed state's energies, are at (¼, ¼, ¼). The steepest slope is the field along c at which the band's own path would run downhill throughout. Nothing is relaxed in a field, so it only estimates the intrinsic coercive field. Real films switch by nuclei and moving walls, at lower fields. The free path holds no atoms, and its barrier depends on the cell's size. It was searched with PET-MAD, on which its way between the saddles rests. The other methods have only the saddle that is highest in the main one.", "known_errors": ["The checks against measurements give mean differences, for r²SCAN+rVV10 unless another method is named. Our marks were set beforehand. A value's is in brackets, and changes between compositions or stresses have to be within 50% of their size, with 80% going the right way.", "The polarisation by the tetragonal route, against spontaneous ones inferred from Y-doped HfO2 films: 12% off on 3 values (mark 20%). This met our marks.", "That polarisation, against √3 times the remanent one of (111) HfO2 films with Ce, Y or Zr: 2.1 times as large on 5 values (mark 20%); the changes are 46% off; 2 of 2 go the right way. This missed our marks. A remanent value counts only the part of a film that is polar and switches.", "The steepest slope of a uniform reversal's energy against its polarisation, on the route where it's least, against the coercive fields along c of (111) HfO2 films with Ce, Y or Zr: 7.7 times as large on 5 values (mark 50%). This missed our marks. Films switch by nuclei and moving walls.", "Barriers have no measured values. Other dopants weren't checked, nor the effects of vacancies or strain.", "VASP's r²SCAN+rVV10 differs by 4% on 22 barriers (of 74 meV per formula unit on average).", "In undoped crystals, on 24 barriers (of 106 meV per formula unit on average), the differences from the RPA are 5% for r²SCAN+rVV10, 7% for r²SCAN, 5% for PBEsol, 9% for LDA and 12% for HSE06.", "The free path is searched twice, the second time harder, and the lower sound one is kept. ", "Our DFT code warns that the Berry phases' mesh is coarse, but 2×2×4 k-points changed 15 polarisations by 0.3% at most.", "Another quasi-random arrangement of the dopants changed 48 uniform barriers by 11% on average, and 37 meV per formula unit at most."], "doubts": ["Some of these results are doubtful; see the notes after them."], "starting_state": {"r²SCAN+rVV10": {"a_b_c_A": [5.313, 5.111, 5.063], "angles_deg": [89.8, 89.8, 90.0], "volume_per_cation_site_A3": 34.37, "by_element": {"Sc": {"coordination": 6.1, "bond_A": 2.145, "bader_charge_e": 2.12}, "Zr": {"coordination": 6.6, "bond_A": 2.149, "bader_charge_e": 2.69}, "O": {"coordination": 3.4, "bond_A": 2.148, "bader_charge_e": -1.35}}, "mean_anion_shifts_from_fluorite_A": {"tetragonal_along_a": 0.355, "polar_along_c": 0.262, "antipolar_along_c": 0.259}, "mean_stress_in_the_plane_GPa": 4.2}, "gap_eV": {"r²SCAN+rVV10": 3.78, "HSE06": 4.92}}, "uniform_reversal": {"by the tetragonal structure": {"motion": "The threefold oxygens go back through their fluorite sites, and the same layers end polar.", "barrier_meV_per_formula_unit": {"r²SCAN+rVV10": 32.4, "r²SCAN": 32.6, "PBEsol": 33.9, "LDA": 31.4, "HSE06": 33.2, "r²SCAN+rVV10 in VASP": 32.1}, "polarisation_uC_per_cm2": {"r²SCAN+rVV10": 46.3, "r²SCAN": 44.1, "PBEsol": 47.1, "LDA": 49.5}, "steepest_slope_as_a_field_there_and_back_MV_per_cm": {"r²SCAN+rVV10": [8.4, 7.7], "r²SCAN": [8.4, 7.6], "PBEsol": [8.6, 7.9], "LDA": [8.5, 8.0]}, "reversed_state's_energy_meV_per_formula_unit": {"r²SCAN+rVV10": 4.4, "r²SCAN": 4.7, "PBEsol": 4.3, "LDA": 4.0}, "r²SCAN+rVV10": {"tetragonal_minimum": "yes", "anions'_mean_travel_against_the_cations_A": 0.523, "effective_charge_of_an_anion_over_that_travel_e": -1.93, "images": {"charge_switched_uC_per_cm2": [0.0, 6.3, 12.8, 19.8, 28.0, 36.3, 44.8, 54.3, 65.2, 72.8, 79.7, 86.2, 92.5], "energy_meV_per_formula_unit": [0.0, 5.0, 16.1, 26.8, 30.9, 28.1, 25.1, 28.5, 32.4, 28.8, 19.4, 9.2, 4.4], "largest_force_left_eV_per_A": 0.04}}, "top": {"r²SCAN+rVV10": {"a_b_c_A": [5.313, 5.111, 5.068], "angles_deg": [90.1, 90.4, 90.0], "volume_per_cation_site_A3": 34.4, "by_element": {"Sc": {"coordination": 5.8, "bond_A": 2.132, "bader_charge_e": 2.12}, "Zr": {"coordination": 6.1, "bond_A": 2.137, "bader_charge_e": 2.69}, "O": {"coordination": 3.1, "bond_A": 2.138, "bader_charge_e": -1.35}}, "mean_anion_shifts_from_fluorite_A": {"tetragonal_along_a": 0.311, "polar_along_c": -0.101, "antipolar_along_c": -0.088}, "mean_stress_in_the_plane_GPa": 4.1}, "gap_eV": {"r²SCAN+rVV10": 4.24, "HSE06": 5.37}}}, "with the layers changing roles": {"motion": "The spacer layers turn polar as the polar ones turn into spacers. Halfway is the Pbcn structure, or the tetragonal one where the antipolar shift vanishes.", "barrier_meV_per_formula_unit": {"r²SCAN+rVV10": 31.3, "PBEsol": 32.3, "HSE06": 32.9, "r²SCAN+rVV10 in VASP": 31.1}, "polarisation_uC_per_cm2": {"r²SCAN+rVV10": 45.9, "r²SCAN": 43.5, "PBEsol": 46.7, "LDA": 49.1}, "reversed_state's_energy_meV_per_formula_unit": {"r²SCAN+rVV10": 9.6, "r²SCAN": 9.3, "PBEsol": 10.4, "LDA": 11.4}, "no_field": "In r²SCAN+rVV10, r²SCAN, PBEsol and LDA the band takes another way, or is too irregular for one.", "antipolar_shift_near_halfway_A": {"r²SCAN+rVV10": 0.01, "r²SCAN": 0.02, "PBEsol": 0.01, "LDA": 0.01}, "r²SCAN+rVV10": {"note": "A structure on the way lies below both polar states, so they're only metastable against it.", "anions'_mean_travel_against_the_cations_A": 0.519, "effective_charge_of_an_anion_over_that_travel_e": -1.93, "images": {"charge_switched_uC_per_cm2": [0.0, 5.8, 11.8, 17.9, 24.7, 29.3, 40.5, 46.1, 48.8, 48.8, 50.3, 50.5, 48.0, 62.1, 69.0, 74.4, 80.7, 86.5, 91.8], "energy_meV_per_formula_unit": [0.0, 4.2, 13.9, 24.2, 30.5, 31.3, 27.5, 26.6, 27.9, 28.7, 26.3, 19.0, -29.2, 24.7, 30.3, 28.1, 21.0, 13.2, 9.6], "largest_force_left_eV_per_A": 0.07}}, "top": {"r²SCAN+rVV10": {"a_b_c_A": [5.313, 5.111, 5.067], "angles_deg": [90.3, 89.3, 90.0], "volume_per_cation_site_A3": 34.39, "by_element": {"Sc": {"coordination": 5.6, "bond_A": 2.127, "bader_charge_e": 2.12}, "Zr": {"coordination": 6.1, "bond_A": 2.138, "bader_charge_e": 2.69}, "O": {"coordination": 3.1, "bond_A": 2.138, "bader_charge_e": -1.35}}, "mean_anion_shifts_from_fluorite_A": {"tetragonal_along_a": 0.309, "polar_along_c": 0.09, "antipolar_along_c": 0.078}, "mean_stress_in_the_plane_GPa": 4.3}, "gap_eV": {"r²SCAN+rVV10": 4.25, "HSE06": 5.36}}}, "across the cation planes": {"motion": "The threefold oxygens go on through a plane of cations, by the Pbcm structure. That moves charge the opposite way to the other two routes.", "barrier_meV_per_formula_unit": {"r²SCAN+rVV10": 136.7, "r²SCAN": 150.1, "PBEsol": 138.6, "LDA": 132.7, "HSE06": 170.3, "r²SCAN+rVV10 in VASP": 137.0}, "polarisation_uC_per_cm2": {"r²SCAN+rVV10": 67.5, "r²SCAN": 69.1, "PBEsol": 67.2, "LDA": 66.6}, "steepest_slope_as_a_field_there_and_back_MV_per_cm": {"r²SCAN+rVV10": [14.7, 14.4], "r²SCAN": [15.6, 15.3], "PBEsol": [15.1, 14.8], "LDA": [15.3, 15.0]}, "reversed_state's_energy_meV_per_formula_unit": {"r²SCAN": 1.7, "LDA": 1.5}, "r²SCAN+rVV10": {"anions'_mean_travel_against_the_cations_A": 0.721, "effective_charge_of_an_anion_over_that_travel_e": -2.04, "images": {"charge_switched_uC_per_cm2": [0.0, 8.2, 18.9, 32.6, 49.3, 67.8, 85.9, 102.4, 116.1, 126.8, 134.9], "energy_meV_per_formula_unit": [0.0, 7.9, 35.0, 77.9, 118.8, 136.7, 119.1, 77.9, 35.6, 9.5], "largest_force_left_eV_per_A": 0.06}}, "top": {"r²SCAN+rVV10": {"a_b_c_A": [5.313, 5.111, 4.933], "volume_per_cation_site_A3": 33.48, "by_element": {"Sc": {"coordination": 5.4, "bond_A": 2.099, "bader_charge_e": 2.1}, "Zr": {"coordination": 6.2, "bond_A": 2.141, "bader_charge_e": 2.67}, "O": {"coordination": 3.1, "bond_A": 2.127, "bader_charge_e": -1.34}}, "mean_anion_shifts_from_fluorite_A": {"tetragonal_along_a": 0.354, "polar_along_c": 0.609, "antipolar_along_c": 0.609}, "mean_stress_in_the_plane_GPa": 4.7}, "gap_eV": {"r²SCAN+rVV10": 3.6, "HSE06": 4.71}}}}, "easiest_uniform_route": {"r²SCAN+rVV10": "with the layers changing roles or by the tetragonal structure (within 2 meV)", "PBEsol": "with the layers changing roles or by the tetragonal structure (within 2 meV)", "HSE06": "with the layers changing roles or by the tetragonal structure (within 2 meV)", "r²SCAN+rVV10 in VASP": "with the layers changing roles or by the tetragonal structure (within 2 meV)"}, "lowest_free_path_found": {"search": "PET-MAD relaxed 14 paths, towards 3 reversed states. The one that was kept, by its r²SCAN+rVV10 top, began as the route with the layers changing roles, taken as a moving front. It has 2 high summits in PET-MAD, of which r²SCAN+rVV10 refined 1.", "barrier_meV_per_formula_unit": {"r²SCAN+rVV10": 26.1, "r²SCAN": 20.0, "PBEsol": 22.1, "LDA": 28.7, "HSE06": 15.1, "r²SCAN+rVV10 in VASP": 26.3}, "PET-MAD": {"deepest_well_on_the_way_under_both_polar_states_meV_per_formula_unit": 34}, "r²SCAN+rVV10": {"barrier_eV_per_cell": 0.84, "barrier_over_the_lowest_uniform_one": 0.83, "rows_of_oxygen_at_the_top": {"under a fifth of the way": 8, "on their way": 8, "over four fifths of the way": 0}}, "top": {"r²SCAN+rVV10": {"a_b_c_A": [5.313, 5.111, 5.098], "angles_deg": [89.9, 93.0, 90.0], "volume_per_cation_site_A3": 34.56, "by_element": {"Sc": {"coordination": 5.9, "bond_A": 2.128, "bader_charge_e": 2.12}, "Zr": {"coordination": 6.4, "bond_A": 2.135, "bader_charge_e": 2.69}, "O": {"coordination": 3.3, "bond_A": 2.137, "bader_charge_e": -1.35}}, "mean_anion_shifts_from_fluorite_A": {"tetragonal_along_a": 0.364, "polar_along_c": 0.168, "antipolar_along_c": 0.242}, "mean_stress_in_the_plane_GPa": 1.5}, "gap_eV": {"r²SCAN+rVV10": 4.1, "HSE06": 5.22}}}, "changes": {"from": "ZrO2 with Sc on 6.25% of the cation sites and compensating vacancies on 1.56% of the O sites, as a (001) film at 0% biaxial strain", "the barrier to uniform reversal by the tetragonal structure, in meV per formula unit": {"r²SCAN+rVV10": 0.5, "r²SCAN": 0.4, "PBEsol": 1.8, "LDA": 3.2, "HSE06": 1.1, "methods_agree_on_the_sign": "too close to tell"}, "the barrier to uniform reversal with the layers changing roles, in meV per formula unit": {"r²SCAN+rVV10": -4.6, "PBEsol": -3.3, "methods_agree_on_the_sign": "too close to tell among these, but there is no value in r²SCAN and LDA"}, "the barrier to uniform reversal across the cation planes, in meV per formula unit": {"r²SCAN+rVV10": 1.8, "r²SCAN": 4.3, "PBEsol": 1.1, "LDA": -3.1, "HSE06": 5.1, "methods_agree_on_the_sign": "no"}, "the barrier on the lowest free path found, in meV per formula unit": {"r²SCAN+rVV10": -4.0, "r²SCAN": -10.3, "PBEsol": -5.5, "HSE06": -17.4, "methods_agree_on_the_sign": "too close to tell", "note": "The other case's record lists a doubt on this. The two paths lead to different reversed states, by different routes, which the methods can rank differently."}, "the polarisation that reverses by the tetragonal structure, in μC/cm²": {"r²SCAN+rVV10": -3.3, "r²SCAN": -3.7, "PBEsol": -3.2, "LDA": -2.5, "methods_agree_on_the_sign": "yes"}, "the polarisation that reverses across the cation planes, in μC/cm²": {"r²SCAN+rVV10": 1.1, "r²SCAN": 1.5, "PBEsol": 1.0, "LDA": 0.2, "methods_agree_on_the_sign": "too close to tell"}}, "r²SCAN+rVV10_structure_at_the_top_with_the_layers_changing_roles": {"cell_A": [[10.626, 0.0, 0.0], [0.0, 10.221, 0.0], [0.132, -0.051, 10.132]], "fractional_positions": {"Sc": "0.0107 0.9973 0.0157; 0.2312 0.5184 0.2774", "Zr": "0.0051 0.0014 0.5108; 0.9947 0.2422 0.2559; 0.9962 0.2497 0.7642; 0.0132 0.4982 0.0152; 0.0020 0.4987 0.5108; 0.9929 0.7437 0.2544; 0.9954 0.7510 0.7657; 0.2433 0.0033 0.2630; 0.2410 0.0025 0.7573; 0.2438 0.2354 0.9993; 0.2545 0.2504 0.5064; 0.2412 0.5072 0.7569; 0.2539 0.7484 0.0130; 0.2561 0.7517 0.5124; 0.5037 0.0035 0.0146; 0.5064 0.9969 0.5161; 0.5090 0.2413 0.2711; 0.4954 0.2489 0.7640; 0.5101 0.5081 0.0056; 0.4991 0.4980 0.5080; 0.4930 0.7417 0.2606; 0.4937 0.7478 0.7593; 0.7468 0.9995 0.2599; 0.7476 0.0057 0.7642; 0.7554 0.2494 0.0095; 0.7598 0.2459 0.5118; 0.7408 0.5029 0.2597; 0.7459 0.5081 0.7577; 0.7570 0.7517 0.0073; 0.7599 0.7500 0.5133", "O": "0.1482 0.1261 0.1384; 0.1019 0.1340 0.3876; 0.1510 0.1359 0.6376; 0.1041 0.1318 0.8888; 0.1106 0.3758 0.1480; 0.1564 0.3903 0.4104; 0.0865 0.3921 0.6571; 0.1604 0.3827 0.8968; 0.1434 0.6316 0.1372; 0.0984 0.6339 0.3889; 0.1495 0.6365 0.6389; 0.1006 0.6276 0.8877; 0.0931 0.8820 0.1557; 0.1649 0.8932 0.4089; 0.0909 0.8895 0.6542; 0.1618 0.8800 0.8988; 0.3959 0.1494 0.1327; 0.3554 0.1210 0.3865; 0.4022 0.1235 0.6376; 0.3502 0.1121 0.8855; 0.4016 0.3722 0.3806; 0.3410 0.3697 0.6473; 0.4064 0.3584 0.9225; 0.3944 0.6089 0.1391; 0.3491 0.6265 0.3894; 0.3982 0.6213 0.6362; 0.3517 0.6182 0.8865; 0.3424 0.8706 0.1512; 0.4136 0.8653 0.4030; 0.3452 0.8689 0.6524; 0.4147 0.8609 0.9077; 0.6501 0.1313 0.1403; 0.6065 0.1227 0.3918; 0.6515 0.1342 0.6420; 0.5981 0.1354 0.8915; 0.5788 0.3870 0.1514; 0.6550 0.3744 0.3974; 0.5860 0.3880 0.6524; 0.6606 0.3898 0.9007; 0.6469 0.6320 0.1356; 0.5964 0.6222 0.3841; 0.6483 0.6321 0.6353; 0.6040 0.6377 0.8854; 0.5866 0.8886 0.1568; 0.6634 0.8803 0.4031; 0.5936 0.8860 0.6557; 0.6610 0.8944 0.9085; 0.8978 0.1153 0.1382; 0.8533 0.1149 0.3894; 0.9020 0.1253 0.6371; 0.8491 0.1287 0.8834; 0.8410 0.3625 0.1542; 0.9097 0.3612 0.4006; 0.8404 0.3710 0.6488; 0.9112 0.3683 0.9052; 0.8966 0.6121 0.1365; 0.8463 0.6152 0.3879; 0.8999 0.6255 0.6373; 0.8509 0.6236 0.8846; 0.8382 0.8560 0.1580; 0.9154 0.8609 0.4041; 0.8435 0.8715 0.6511; 0.9078 0.8683 0.9037"}}, "notes_on_the_results": {"doubts": ["In r²SCAN the band with the layers changing roles settled on another way than in r²SCAN+rVV10, so its top (31.0 meV per formula unit) isn't counted as this route's barrier.", "In LDA the band with the layers changing roles settled on another way than in r²SCAN+rVV10, so its top (33.7 meV per formula unit) isn't counted as this route's barrier.", "In PET-MAD the free path passes through a structure 34 meV per formula unit below both polar states. The barrier that is given counts from the start, and the climb out of that structure is larger.", "On the free path HSE06 has only a point at the r²SCAN+rVV10 top, and is much lower there. Its own top may lie elsewhere on that path and be higher."]}, "run_times": ["tighter r²SCAN+rVV10 relaxations of the phases in our DFT code, 6 runs (95 atoms): 59 to 142 s each on 8 vCPUs (AMD EPYC, Intel Xeon).", "one route's r²SCAN+rVV10 relaxations and elastic bands in our DFT code, with starts and steps from PET-MAD, 3 runs (95 atoms): 740 to 6,414 s each on 8 vCPUs (AMD EPYC, Intel Xeon).", "a search for paths with PET-MAD, and its r²SCAN+rVV10 saddles in our DFT code, 2 runs (95 atoms): 1,144 to 1,334 s each on 16 vCPUs (Intel Xeon).", "r²SCAN+rVV10 single points in our DFT code, with a search for lower electronic states and Bader charges (95 atoms): 4,042 s on 8 vCPUs (Intel Xeon).", "the phases, bands and saddle relaxed again in r²SCAN, in our DFT code, with steps from PET-MAD (95 atoms): 4,770 s on 8 vCPUs (Intel Xeon).", "tighter r²SCAN relaxations of the phases in our DFT code (95 atoms): 359 s on 8 vCPUs (Intel Xeon).", "r²SCAN single points in our DFT code, with a search for lower electronic states (95 atoms): 847 s on 8 vCPUs (Intel Xeon).", "the phases, bands and saddle relaxed again in PBEsol, in our DFT code, with steps from PET-MAD (95 atoms): 2,355 s on 8 vCPUs (Intel Xeon).", "tighter PBEsol relaxations of the phases in our DFT code (95 atoms): 254 s on 8 vCPUs (Intel Xeon).", "PBEsol single points in our DFT code, with a search for lower electronic states (95 atoms): 230 s on 8 vCPUs (Intel Xeon).", "the phases, bands and saddle relaxed again in LDA, in our DFT code, with steps from PET-MAD (95 atoms): 4,097 s on 8 vCPUs (Intel Xeon).", "tighter LDA relaxations of the phases in our DFT code (95 atoms): 199 s on 8 vCPUs (Intel Xeon).", "LDA single points in our DFT code, with a search for lower electronic states (95 atoms): 216 s on 8 vCPUs (Intel Xeon).", "HSE06 single points in our DFT code, with a search for lower electronic states (95 atoms): 57 s on one H100.", "r²SCAN+rVV10 single points in our DFT code, with a search for lower electronic states and Berry phases (95 atoms): 3,382 s on 8 vCPUs (Intel Xeon).", "r²SCAN single points in our DFT code, with a search for lower electronic states and Berry phases (95 atoms): 2,766 s on 8 vCPUs (Intel Xeon).", "PBEsol single points in our DFT code, with a search for lower electronic states and Berry phases (95 atoms): 1,589 s on 8 vCPUs (Intel Xeon).", "LDA single points in our DFT code, with a search for lower electronic states and Berry phases (95 atoms): 636 s on 8 vCPUs (Intel Xeon)."]}